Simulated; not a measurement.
{"formula": "BaTm2O4", "space_group": "Pnma", "property": "vacancy", "of": {"defect": "O vacancy", "site": ["O", "4c", 0.2908, 0.25, 0.8453], "charge": 0}, "method": {"name": "r²SCAN supercell, relaxed in a fixed cell", "program": "our DFT code", "known_error": "In 25 pure metals the vacancy's energy was 0.3 eV from the measured one on average and up to 1.1 eV off, and O's in twelve oxides 0.8 eV and up to 1.9; no alloy or metallic compound was checked, and of magnetic compounds only two oxides, whose O vacancies were 0.3 and 0.9 eV too high."}, "notes": ["It is in a supercell of 84 atoms that repeats every 10.2 Å.", "The 4f electrons of Tm are held in the core, so a vacancy's electrons or holes can't change their number here. If they do in the real crystal, the vacancy takes less energy.", "In the compound the chemical potential of O is at most its element's, and wherever it is lower, the vacancy costs less by as much.", "Only the neutral defect was calculated, though in a crystal with a gap a charged one may cost less.", "An element's sites are numbered in the order in which the structure lists them.", "The remaining notes are on the crystal's structure and ground state.", "Tm is calculated as trivalent, with its 4f electrons held in the core, so their moment and levels are left out. Its PAW file is pslibrary's, regenerated with an added f projector that was set by agreement with VASP.", "Tm's empty 4f level may really lie below the conduction band, and narrow the gap.", "The gap in r²SCAN is usually too narrow, unless a real 4f level lies inside it."], "caution": "The crystal's structure or ground state is in some doubt; see the notes after the results.", "structure": {"cell": {"a": 10.304, "b": 3.39, "c": 11.943}, "sites": [["Ba", "4c", 0.2466, 0.25, 0.1497], ["Tm", "4c", 0.0725, 0.25, 0.3894], ["Tm", "4c", 0.0781, 0.25, 0.892], ["O", "4c", 0.0695, 0.25, 0.5737], ["O", "4c", 0.2908, 0.25, 0.8453], ["O", "4c", 0.3866, 0.25, 0.5176], ["O", "4c", 0.4808, 0.25, 0.2828]], "relaxed_in": "r²SCAN", "starting_structure": "a calculated one from the Materials Project"}, "values": {"formation_energy_with_its_atom_put_in_its_element_eV": 7.19, "the_same_with_no_atom_moved_eV": 7.28, "element_as": "O₂ molecules", "change_of_net_moment_without_4f_moments_muB": 0.0}, "ground_state": {"method": "r²SCAN", "program": "our DFT code", "energy_above_hull_meV_per_atom": 0, "magnetic_order_without_4f_moments": "none"}, "notes_on_the_results": {"notes": ["Of the sites that DFT relaxed, the cheapest is O2.", "Relaxing moves the nearest atoms: 3 Tm by 0.06 Å outwards.", "The crystal's gap in r²SCAN is 3.85 eV, and the vacancy leaves 2.0 electrons in it, about 3.0 eV above the valence band.", "A learned potential (PET-OMat) gave DFT its first guesses, and found no other low minimum by pushing the atoms around this vacancy. Also relaxed: O3, 0.01 eV higher (its largest move is Tm's 0.06 Å and its highest filled level lies about 3.3 eV above the valence band); O1, 0.06 eV higher (its largest move is Tm's 0.06 Å and its highest filled level lies about 3.4 eV above the valence band); O4, 0.12 eV higher (its largest move is Tm's 0.07 Å and its highest filled level lies about 3.3 eV above the valence band).", "The remaining notes are on the crystal's structure and ground state.", "Learned potentials relaxed some other structures of this formula and put them higher, and DFT didn't calculate them, so one may still be lower."]}, "run_times": {"this_property": ["The learned potential PET-OMat, relaxations of a supercell with a vacancy (83 atoms, 4 defect positions): 50 s on 16 vCPUs (AMD EPYC).", "Our DFT code, r²SCAN relaxation in a fixed cell, 5 runs (4 k-points): from 25 s (84 atoms, 5 steps) to 40 s (83 atoms, 7 steps) on 16 vCPUs (AMD EPYC), summing to 2.6 min.", "Our DFT code, r²SCAN single point, 17 runs: from 11 s (28 atoms, 81 k-points) to 62 s (83 atoms, 3×3×3 k-mesh) on 16 vCPUs (AMD EPYC), summing to 9.6 min.", "Our DFT code, r²SCAN single point (28 atoms, 12 k-points): 17 s on 4 vCPUs (AMD EPYC).", "Together these used 3.5 vCPU-hours.", "Its runs, timed or not, include those on the perfect crystal, but not any shared ones behind its element's energy."]}}